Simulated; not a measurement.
{"title": "The residual resistivity of Pd2Si (Fe2P type) with O between the sites, 12.2 for each 100 of all its sites", "composition, at.%": {"Si": 29.7, "Pd": 59.4, "O": 10.8}, "the perfect crystal": "Pd2Si (Fe2P type), P-62m (189)", "series": ["The residual resistivity of Pd2Si (Fe2P type) with O between the sites", "The residual resistivity of Pd2Si (Fe2P type) with defects, about 12 for each 100 of all the crystal's sites", "The residual resistivity of conductors with O between the sites, about 12 for each 100 of all the crystal's sites"], "method": "The Kubo–Greenwood formula, summed by our own script on the levels and velocities of plane-wave PAW DFT in VASP 6.6.1, in r²SCAN, PBEsol and LDA, all on structures that PBEsol relaxed at 520 eV on 2×2×2 k-points. Each method has one self-consistent run on each cell, on 8 other inequivalent k-points, at 400 eV, with a Gaussian smearing of 0.1 eV and the PBE PAW datasets O, Si and Pd. These cells have no spin, since PBEsol, begun with parallel moments, had kept none over 0.15 μB by the end of its relaxation, though its iterations can lose weak ones. A periodic cell conducts perfectly by itself, so each one's conductivity, as a mean over directions, was summed with an added scattering rate η of 0.1 to 0.5 eV (a Lorentzian's half width), and fitted to 1/(ρ + aη) + cη. The result is the cells' mean ρ, and the extrapolation is our own. The atoms are at rest, so it leaves out phonons, as well as grain boundaries, surfaces, spin–orbit coupling and localisation beyond the cell.", "structures found by": "Three supercells of different shapes each had 63 Si and 126 Pd sites. In each, 23 O atoms were put at random, but at least 2.45 Å apart, on images of one place. That place is the lowest that the learned potential PET-MAD found for a lone one, by relaxing it from 8 holes and points between neighbours. Each cell was shaken and relaxed on PET-MAD, and PBEsol then relaxed its atoms and its cell. The disorder is frozen in, and wasn't annealed. We didn't calculate whether the crystal would hold so much, or would hold it in this form, so a real film may instead have other defects, clusters or a second phase.", "our tests": "We compared about 680 of our results with about 3 defects for each 100 sites, in PBEsol, with the dilute limit by another method and program, which they needn't match exactly. In hosts with ample carriers, about 530 defects with no spin gave a median of 0.99 times that limit, with four fifths between 0.78 and 1.22 times, and all between 0.3 and 2.5. Another 70 weak scatterers, whose limit is under 5 µΩ·cm, gave 0.8 to 2.3 times, and 34 that were run with spin 0.2 to 1.9. In semimetals and other hosts with few carriers, 46 gave 0.1 to 3.3 times. That leaves out the cases that we call unresolved and ten whose guests lay in another place, and no larger amount was compared. The functionals share these errors, so their spread is no bound on them.", "lab check": "This method narrowly passed its lab check on crystals. r²SCAN (or PBEsol, for three with moments) was off by a factor of 1.32 on average, where our limit for passing is 1.35, against the measured residual resistivities of 21 crystals with 2 to 26% of vacancies or solutes. It gave 0.6 to 1.3 times the measured value, but 3.5 times for one nitride whose perfect crystal is unstable. It put in the right order all ten pairs that differ only in amount, and whose measured values differ by over 20%. None had interstitials or exchanged atoms, and none was of NiAl, TiN, Ru, Mo, Rh or Ir.", "doubts": ["Some of these results are doubtful; see the notes after them."], "what failed in a cell": ["Random placing found no room for so many guests, 2.45 Å apart, at their lowest place."], "results": {"r²SCAN": {"the residual resistivity, in µΩ·cm": 197, "the same from each cell alone, µΩ·cm": [186, 208], "the same from η of 0.2 to 0.6 eV, µΩ·cm": 196, "the same for the perfect crystal, which should give zero, µΩ·cm": 3.5, "states at the Fermi level, per eV and atom": 0.27, "the perfect crystal's states there": 0.18}, "PBEsol": {"the residual resistivity, in µΩ·cm": 194, "the same from each cell alone, µΩ·cm": [185, 204], "the same from η of 0.2 to 0.6 eV, µΩ·cm": 194, "the same for the perfect crystal, which should give zero, µΩ·cm": 4.0, "states at the Fermi level, per eV and atom": 0.29, "the perfect crystal's states there": 0.19}, "LDA": {"the residual resistivity, in µΩ·cm": 194, "the same from each cell alone, µΩ·cm": [185, 203], "the same from η of 0.2 to 0.6 eV, µΩ·cm": 193, "the same for the perfect crystal, which should give zero, µΩ·cm": 4.0, "states at the Fermi level, per eV and atom": 0.29, "the perfect crystal's states there": 0.19}}, "the methods' range, as % of their mean": 2, "the resistivity over the number of defects for each 100 of all the sites, µΩ·cm": {"r²SCAN": 16, "PBEsol": 16, "LDA": 16}, "each element's rough share of the states at the Fermi level within the atoms' spheres, in r²SCAN, %": {"Si": 11, "Pd": 82, "O": 7}, "the relaxed cells, in PBEsol": {"density, g/cm³": 8.95, "the perfect crystal's density, g/cm³": 9.6, "swelling over the perfect crystal with as many sites, % by volume (unsure by 0.5 points or more)": 9.8, "a guest's mean number of host atoms within 1.25 times its distance from the second nearest": {"Si": 1.7, "Pd": 1.1}, "the largest principal strain of any cell against the perfect crystal, at equal volumes, % (unsure by up to 2 points)": 8.3, "rms move of the atoms from their sites, Å": 0.43, "shortest and typical distance from an atom of the first element to the nearest of the second, Å": {"O–O": [2.68, 3.06], "O–Si": [1.64, 1.72], "O–Pd": [2.12, 2.26], "Si–Si": [2.91, 3.14], "Si–Pd": [2.24, 2.37], "Pd–Pd": [2.6, 2.74]}}, "the first cell": {"vectors, Å": [[0.329, -12.023, 6.667], [-10.516, 6.237, 6.56], [-10.251, -5.687, -9.927]], "atoms, Å": [["O", -9.95, -14.33, -1.49], ["O", -20.19, -2.74, -1.64], ["O", -9.9, -8.99, -1.5], ["O", -13.74, -4.07, -1.64], ["O", -9.4, 1.43, 2.05], ["O", -2.98, -10.67, 4.84], ["O", -6.64, -8.51, 4.8], ["O", -10.69, -1.51, 1.8], ["O", -12.93, -7.21, -5.02], ["O", -14.31, -7.6, 1.45], ["O", -13.21, -4.17, 5.01], ["O", -6.82, 3.57, 4.42], ["O", -16.63, 1.7, -0.75], ["O", -4.35, -1.97, 0.68], ["O", -6.21, -3.21, -1.11], ["O", -6.79, -3.15, 4.62], ["O", -11.08, -10.17, 4.46], ["O", -13.86, -8.39, 7.95], ["O", -9.88, -2.41, 8.65], ["O", -14.46, -14.77, -0.24], ["O", -17.97, -1.15, -0.92], ["O", -7.34, -7.75, -1.53], ["O", -17.81, -8.34, 0.18], ["Si", -13.35, -7.8, 0.04], ["Si", -10.18, -9.85, 0.01], ["Si", -13.59, -11.69, 1.63], ["Si", -13.64, -7.71, 3.04], ["Si", -10.07, -9.83, 3.11], ["Si", -14.17, 0.35, -1.76], ["Si", -17.2, -1.49, 0.5], ["Si", -13.85, -3.41, -0.06], ["Si", -17.33, -5.13, 1.8], ["Si", -6.53, -7.79, -3.09], ["Si", -13.71, -3.61, 3.43], ["Si", -6.64, -11.98, -1.72], ["Si", -6.54, -7.91, 0.02], ["Si", -13.75, -3.59, 6.55], ["Si", -6.78, -11.7, 1.48], ["Si", -6.73, -7.92, 3.17], ["Si", -3.36, -9.89, 3.35], ["Si", -6.86, -11.65, 4.87], ["Si", -10.15, -13.69, 0.12], ["Si", -6.69, -15.55, 0.32], ["Si", -10.3, -5.53, -4.83], ["Si", -10.36, -1.6, -3.43], ["Si", -6.99, -3.45, -2.7], ["Si", -10.22, -5.34, -1.54], ["Si", -9.85, -1.84, 0.34], ["Si", -6.74, -4.11, 0.27], ["Si", -10.15, -5.97, 1.74], ["Si", -10.15, -1.77, 3.43], ["Si", -6.94, -4.11, 3.18], ["Si", -10.37, -5.79, 4.84], ["Si", -10.3, -1.77, 7.08], ["Si", -6.85, -4.01, 6.12], ["Si", -9.98, -6.08, 8.2], ["Si", -10.4, -1.47, 10.0], ["Si", -16.77, -9.59, -0.19], ["Si", -10.1, -6.0, 11.4], ["Si", -13.83, -7.3, 6.62], ["Si", -10.68, -9.7, 6.1], ["Si", -13.66, 0.18, 1.73], ["Si", -13.52, 3.86, 2.86], ["Si", -10.3, 2.1, 3.29], ["Si", -13.69, 0.27, 5.06], ["Si", -3.02, -2.16, -0.27], ["Si", -10.41, 2.05, 6.86], ["Si", -3.35, -5.99, 1.77], ["Si", -3.33, -1.97, 3.34], ["Si", -10.16, -9.77, -6.72], ["Si", -3.28, -5.9, 4.9], ["Si", -13.66, -7.73, -3.53], ["Si", -10.17, -9.76, -3.06], ["Si", -13.6, -11.67, -1.78], ["Si", -6.86, -7.64, 6.31], ["Si", -3.35, -9.88, 6.36], ["Si", -6.43, -0.13, 1.68], ["Si", -6.72, -7.59, 9.64], ["Si", -13.44, -3.7, -6.81], ["Si", -7.16, 0.1, 5.16], ["Si", -17.13, -1.67, -3.82], ["Si", -13.61, -3.44, -3.24], ["Si", -16.85, -5.29, -1.75], ["Si", -10.22, -13.61, -3.06], ["Si", -17.26, -9.48, 3.14], ["Si", -10.19, -5.71, -8.41], ["Pd", -8.74, -11.77, 0.05], ["Pd", -16.48, -6.59, 0.07], ["Pd", -12.71, -10.12, -0.06], ["Pd", -11.03, -11.61, 1.65], ["Pd", -15.35, -9.57, 1.72], ["Pd", -11.29, -8.33, 1.6], ["Pd", -8.57, -11.64, 3.09], ["Pd", -16.54, -7.07, 2.94], ["Pd", -12.95, -10.13, 3.2], ["Pd", -10.67, -0.24, -1.3], ["Pd", -14.96, -8.86, 4.64], ["Pd", -12.14, -7.84, 5.01], ["Pd", -11.93, -5.78, 0.12], ["Pd", -9.36, -6.92, -6.4], ["Pd", -16.38, -3.73, 0.12], ["Pd", -14.4, -5.04, 1.61], ["Pd", -8.04, -9.13, -4.55], ["Pd", -14.89, -2.0, 1.8], ["Pd", -12.05, -5.86, 3.07], ["Pd", -9.55, -6.96, -3.21], ["Pd", -16.13, -3.84, 3.44], ["Pd", -14.6, -6.06, 4.57], ["Pd", -7.79, -9.95, -1.58], ["Pd", -14.99, -1.89, 5.12], ["Pd", -11.85, -5.84, 6.78], ["Pd", -9.4, -7.14, -0.08], ["Pd", -5.62, -10.22, -0.01], ["Pd", -3.81, -11.62, 1.58], ["Pd", -7.99, -9.28, 1.45], ["Pd", -4.62, -8.21, 1.73], ["Pd", -11.82, -6.15, 9.66], ["Pd", -9.3, -7.58, 3.39], ["Pd", -5.79, -10.32, 3.11], ["Pd", -3.51, -12.84, 4.53], ["Pd", -8.45, -9.85, 5.25], ["Pd", -4.44, -8.16, 4.98], ["Pd", -15.57, 0.26, 0.37], ["Pd", -12.52, -13.21, -0.06], ["Pd", -9.3, -4.14, -6.46], ["Pd", -7.38, -5.99, -4.52], ["Pd", -11.7, -3.17, -5.0], ["Pd", -8.11, -13.94, 1.56], ["Pd", -15.46, 0.28, 3.43], ["Pd", -12.68, -1.22, -3.05], ["Pd", -9.36, -3.91, -3.37], ["Pd", -7.66, -5.46, -1.69], ["Pd", -11.16, -3.03, -1.28], ["Pd", -8.49, -1.79, -1.83], ["Pd", -5.12, -5.88, 0.08], ["Pd", -13.1, -1.15, -0.22], ["Pd", -9.2, -4.19, 0.33], ["Pd", -7.52, -6.18, 1.66], ["Pd", -12.09, -3.45, 1.6], ["Pd", -7.63, -2.32, 1.67], ["Pd", -5.23, -5.98, 3.35], ["Pd", -12.75, -1.33, 3.5], ["Pd", -9.42, -4.2, 3.21], ["Pd", -7.67, -5.89, 4.77], ["Pd", -11.18, -3.08, 5.15], ["Pd", -8.68, -1.93, 5.37], ["Pd", -5.28, -5.74, 6.48], ["Pd", -12.77, -1.32, 6.73], ["Pd", -9.31, -4.46, 6.54], ["Pd", -7.52, -5.64, 8.32], ["Pd", -12.12, -3.61, 8.28], ["Pd", -7.4, -2.64, 7.8], ["Pd", -15.29, -11.55, -0.17], ["Pd", -2.35, -7.62, 3.32], ["Pd", -9.59, -4.37, 9.87], ["Pd", -17.69, -11.25, 1.36], ["Pd", -0.83, -9.28, 5.02], ["Pd", -19.02, -7.7, 1.85], ["Pd", -8.4, 0.08, 0.3], ["Pd", -5.7, -13.28, 0.11], ["Pd", -13.12, -10.1, 6.53], ["Pd", -11.37, 0.68, 1.14], ["Pd", -5.6, -3.66, -4.48], ["Pd", -11.1, -8.5, 8.23], ["Pd", -8.42, -0.1, 3.29], ["Pd", -5.89, -13.15, 3.19], ["Pd", -12.61, 1.62, 3.36], ["Pd", -10.86, 0.09, 5.01], ["Pd", -4.14, -3.55, -1.96], ["Pd", -11.37, 3.58, 5.08], ["Pd", -8.71, 0.16, 7.08], ["Pd", -5.96, -1.07, -0.49], ["Pd", -2.33, -4.45, 0.15], ["Pd", -11.2, 0.24, 8.36], ["Pd", -4.97, -3.66, 1.94], ["Pd", -1.53, -2.07, 1.76], ["Pd", -19.01, -5.21, 0.04], ["Pd", -5.6, -1.25, 3.56], ["Pd", -2.41, -4.28, 3.18], ["Pd", -10.99, -11.53, -5.08], ["Pd", -4.52, -3.68, 4.89], ["Pd", -10.94, -8.56, -4.9], ["Pd", -8.76, -11.67, -3.34], ["Pd", -15.91, -6.85, -3.48], ["Pd", -12.7, -10.07, -3.31], ["Pd", -11.0, -11.65, -1.69], ["Pd", -14.82, -9.02, -1.62], ["Pd", -11.94, -7.76, -1.95], ["Pd", -1.64, -0.21, -0.24], ["Pd", -9.41, -7.48, 6.31], ["Pd", -5.6, -10.45, 6.74], ["Pd", -3.89, 0.16, 1.7], ["Pd", -7.65, -9.05, 7.99], ["Pd", -5.04, -8.01, 7.89], ["Pd", -11.8, -5.46, -6.69], ["Pd", -9.11, -7.56, 9.9], ["Pd", -6.16, 1.5, 3.33], ["Pd", -14.1, -5.11, -4.97], ["Pd", -8.8, 2.16, 5.14], ["Pd", -14.68, -1.88, -4.69], ["Pd", -11.95, -5.27, -3.16], ["Pd", -19.48, -0.94, -3.58], ["Pd", -16.08, -3.98, -3.59], ["Pd", -14.23, -6.26, -1.5], ["Pd", -18.01, -3.06, -2.03], ["Pd", -15.35, -1.81, -1.85], ["Pd", -15.59, -11.69, 3.22], ["Pd", -2.38, -7.53, 6.6], ["Pd", -19.68, -10.05, 3.05], ["Pd", -18.24, 0.87, -1.92], ["Pd", -11.79, -15.6, -2.13], ["Pd", -7.56, -14.3, -1.62]]}, "notes_on_the_results": {"doubts": ["It rests on only 2 of the three cells.", "In our other runs, in r²SCAN, this crystal distorted easily beside a defect, so part of the value may come from the host's own distortion.", "In the relaxation up to 16% of a cell's atoms on sites moved by over 0.6 Å, so the lattice has partly rebuilt itself, and the name says only how it began.", "A cell changed its shape by 8%, which a film's surroundings might not allow."]}, "run_times": ["relaxations with the learned potential PET-MAD, and not DFT, 4 runs (55 to 212 atoms): 47 to 158 s each on 4 vCPUs (AMD EPYC, Intel Xeon).", "PBEsol test for moments, in VASP, 3 runs (189 to 212 atoms): 1,352 to 2,457 s each on 32 vCPUs (AMD EPYC, Intel Xeon).", "PBEsol relaxation, in VASP, 8 runs (189 to 212 atoms): 906 to 7,907 s each on 32 vCPUs (AMD EPYC, Intel Xeon).", "r²SCAN single point with optical matrix elements, in VASP, 5 runs (189 to 212 atoms): 1,307 to 2,619 s each on 32 vCPUs (AMD EPYC, Intel Xeon).", "PBEsol single point with optical matrix elements, in VASP, 5 runs (189 to 212 atoms): 733 to 1,907 s each on 32 vCPUs (AMD EPYC, Intel Xeon).", "LDA single point with optical matrix elements, in VASP, 5 runs (189 to 212 atoms): 837 to 2,375 s each on 32 vCPUs (AMD EPYC, Intel Xeon)."]}